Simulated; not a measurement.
{"formula": "LiTlPbI4", "space_group": "P2_1/m", "property": "Bader charges", "method": {"name": "r²SCAN+rVV10, with Bader's analysis of the density", "program": "our DFT code", "known_error": "In our tests on over 100 crystals, our DFT code's and VASP's mean charges of an element differed by 0.01 e in the median, and by about 0.3 e at most, in perchlorates, where our DFT code's match a calculation with all the electrons."}, "notes": ["A Bader charge is not an oxidation state: in a salt it's usually smaller, and in an alloy it also counts how the atoms share the space.", "Our own script averages the atoms' charges, and gives any maximum of the density on a bond between two like atoms of a non-metal or metalloid to those atoms.", "The values leave out spin–orbit coupling.", "The remaining notes are on the crystal's structure and ground state.", "Without spin–orbit coupling, the gap in r²SCAN+rVV10 of a halide of Tl or Pb is typically about 10% too narrow.", "With spin–orbit coupling a gap in r²SCAN+rVV10 is usually too narrow, so it needn't be nearer the real one than the gap without."], "structure": {"cell": {"a": 7.492, "b": 7.954, "c": 9.236, "beta": 108.09}, "sites": [["Li", "2e", 0.2297, 0.25, 0.311], ["Tl", "2e", 0.7788, 0.25, 0.9453], ["Pb", "2e", 0.7693, 0.25, 0.4373], ["I", "2e", 0.4377, 0.25, 0.1216], ["I", "2e", 0.4506, 0.25, 0.6016], ["I", "4f", 0.018, 0.0076, 0.7335]], "relaxed_in": "r²SCAN+rVV10", "starting_structure": "a calculated one from the Alexandria database"}, "values": {"mean_charges_e": {"Li": 0.88, "Tl": 0.64, "Pb": 1.05, "I": -0.64}, "mean_basin_volumes_Å3": {"Li": 3.9, "Tl": 33.3, "Pb": 27.6, "I": 49.2}}, "ground_state": {"method": "r²SCAN+rVV10", "program": "our DFT code", "energy_above_hull_meV_per_atom": 43, "magnetic_order": "none"}, "run_times": {"this_property": ["Our DFT code, r²SCAN+rVV10 single point with Bader charges (14 atoms, 80 k-points): 17 s on 16 vCPUs (Intel Xeon)."]}}